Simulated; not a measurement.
{"formula": "Nb2NiSe4S2", "space_group": "C2/m", "property": "electric field gradients and quadrupole couplings", "method": {"name": "r²SCAN+rVV10", "program": "our DFT code", "known_error": "In our tests on 74 crystals, 83 quadrupole couplings of various elements lay typically 10% from the measured ones, and within 25% four times in five, though small ones can be far off."}, "notes": ["The gradients are for atoms at rest. Vzz is the tensor's principal value of largest size. A coupling is the size of eQVzz/h, for the isotope's tabulated quadrupole moment Q (Stone, IAEA, INDC(NDS)-0833, 2021). A site's number counts its element's sites in the structure's order.", "The gradient at Ni is less sure than the known error says. In our repeats of gradients over 0.3 × 10²¹ V/m² that passed our other checks, our DFT code's and VASP's sizes differed by over a quarter at 17 of 48 sites of Ni and 12 of 44 of Ir, against 4% of all others."], "caution": "Some of these results are doubtful; see the notes after them.", "structure": {"cell": {"a": 12.47, "b": 3.351, "c": 10.54, "beta": 120.79}, "sites": [["Ni", "2a", 0, 0, 0], ["Nb", "4i", 0.321, 0, 0.7157], ["Se", "4i", 0.2165, 0, 0.1228], ["Se", "4i", 0.3485, 0, 0.4731], ["S", "4i", 0.01, 0, 0.2136]], "relaxed_in": "r²SCAN+rVV10", "starting_structure": "a calculated one from the Open Quantum Materials Database"}, "values": {"sites": {"Ni": {"Vzz_1e21_V_per_m2": -8.36, "asymmetry": 0.16, "isotope": "61Ni", "quadrupole_coupling_size_MHz": 32.7, "highest_NQR_line_MHz": 16.4}, "Nb": {"Vzz_1e21_V_per_m2": -3.86, "asymmetry": 0.82, "Vzz_axis": "along b", "isotope": "93Nb", "quadrupole_coupling_size_MHz": 29.9, "highest_NQR_line_MHz": 4.69}, "Se1": {"Vzz_1e21_V_per_m2": 10.9, "asymmetry": 0.1}, "Se2": {"Vzz_1e21_V_per_m2": 2.94, "asymmetry": 0.81}, "S": {"Vzz_1e21_V_per_m2": -6.55, "asymmetry": 0.81, "isotope": "33S", "quadrupole_coupling_size_MHz": 11.0, "highest_NQR_line_MHz": 6.07}}}, "ground_state": {"method": "r²SCAN+rVV10", "program": "our DFT code", "energy_above_hull_meV_per_atom": 42, "magnetic_order": "none"}, "notes_on_the_results": {"notes": ["By Löwdin's projections, Nb's d orbitals hold 3.98 electrons, and dxy + dx²−y² − (dxz + dyz)/2 − dz² is −0.07, with z along the axis of Vzz. These counts move charge from anions to cations, so they compare only between sites with like neighbours, and to about 0.03 electron. A positive imbalance makes Vzz more positive, but uneven p orbitals, which aren't counted, often outweigh it.", "At Ni, Se1, Se2 and S, a coarser mesh of k-points may change the gradient by up to a quarter, or by 0.04 × 10²¹ V/m² where it is small.", "Where the asymmetry is near 1, Vzz's sign and axis say little."]}, "run_times": {"this_property": ["Our DFT code, r²SCAN+rVV10 single point with electric field gradients, 2 runs (9 atoms): 22 s (1,080 k-points) and 35 s (2,100 k-points) on 16 vCPUs (AMD EPYC).", "Our DFT code, r²SCAN+rVV10 single point (9 atoms, 480 k-points): 16 s on 16 vCPUs (AMD EPYC).", "Together these used 19 vCPU-minutes."]}}